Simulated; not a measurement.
{"material": "amorphous Sb₃₉Ge₂₂Te₃₉", "family": "selector and phase-change alloys", "design": {"base": "Sb", "second": "Ge", "second_percent": 22, "third": "Te", "third_percent": 39, "fourth": null, "fourth_percent": 0}, "nominal_atomic_percent": {"Ge": 22.0, "Sb": 39.0, "Te": 39.0}, "method": "One cell of this glass, which learned potentials quenched from the melt and DFT then relaxed. One cell's values scatter about the glass's. The melts were cooled under a load, which was chosen to bring six trial glasses near their measured densities. So fast a quench leaves more disorder than a real glass has, and the composition may really crystallise or unmix. VASP then calculated the cells in r²SCAN+rVV10 at one k-point, without spin. A cell counts as relaxed if no force is over 0.15 eV/Å. A learned potential proposes how the ions follow a strain or a field, and directions in which it slides are pinned. That can leave one cell's modulus a fifth too high. The moduli are Voigt's averages, an upper bound. Neighbours are counted within 0.4 Å of the sum of their covalent radii but not across four-membered rings, and their means are over the atoms. The mean bond length averages each kind of bond's median. The formation energy is from the elements' crystals and molecules, whose runs had their own cutoff and k-meshes, with no correction. The electrons' responses are plain r²SCAN's. The spectrum is of independent electrons on a finer mesh, with the empty bands raised by HSE06's shift. Tauc's line is fitted where α is 100,000 to 400,000 per cm. The index is at 1550 nm, from that spectrum alone. The index leaves out the defects' absorption, below the Tauc gap or under 0.25 eV in r²SCAN. A nearly gapless cell's index can be a fifth from the others'.", "check_against_measurements": {"summary": "Against measurements on chalcogenide films and glasses, this method's mean error, and its root-mean-square error in a change, were: density 3% low and 4% (32 cases, and 1 with no value); Young's modulus 14% low and 20% (32 cases); index 7% high and 11% (18 cases); dielectric constant κ 4% high and 24% (8 cases, and 2 with no value); Tauc gap 22% low and 29% (27 cases). Over amorphous materials of all sorts, they were 1% high and 2% for 50 bond lengths, and 1% high and 13% for 53 coordination numbers. Between like materials the Tauc gap did no better than predicting no change. There were too few cases to judge dielectric constant κ. No formation energy or thermal conductivity was compared.", "properties": {"density": {"bar": "met", "least_change_taken_as_resolved": "10%"}, "Young's modulus": {"bar": "missed, with an error in a change of 20%, against a bar of 13% and 44% for predicting no change", "least_change_taken_as_resolved": "22%"}, "refractive index": {"bar": "missed, with an error in a change of 11%, against a bar of 3.5% and 22% for predicting no change", "least_change_taken_as_resolved": "13%"}, "mean bond length": {"bar": "missed, with an error in a change of 2.7% among films, against a bar of 2% and 22% for predicting no change", "least_change_taken_as_resolved": "4%"}, "mean coordination number": {"bar": "missed, with an error in a change of 13% (15% among films), against a bar of 10% and 69% for predicting no change", "least_change_taken_as_resolved": "17%"}}, "failed": {"Tauc gap, between like materials": "an error in a change of 29%, against a bar of 9% and 24% for predicting no change"}}, "doubts": ["Its gap in r²SCAN is under 0.25 eV on the spectrum's finer mesh, and defect levels often inflate such a cell's ε∞, which here is 23.5."], "atoms_in_the_cell": {"Ge": 22, "Sb": 40, "Te": 40}, "density_g_per_cm3": 5.753, "youngs_modulus_gpa": 26.575, "mean_coordination": 2.941, "mean_bond_length_angstrom": 2.799, "formation_energy_ev_per_atom": 0.074, "refractive_index": 5.456, "tauc_gap_ev": 0.332, "bulk_modulus_gpa": 23.924, "shear_modulus_gpa": 10.106, "electronic_dielectric_constant": 23.546, "hse06_gap_between_levels_at_gamma_ev": 0.693, "failures": [], "structure_from_the_learned_potential": {"cubic_cell_side_angstrom": 14.79, "positions_angstrom": {"Ge": [[8.329, 1.467, 2.173], [2.139, 11.355, 13.345], [7.465, 8.107, 6.887], [10.712, 4.353, 2.414], [3.134, 0.147, 13.414], [1.703, 2.589, 3.099], [3.749, 11.706, 7.872], [12.801, 1.074, 4.409], [4.554, 0.911, 5.729], [7.869, 2.727, 4.518], [2.349, 6.087, 3.133], [4.739, 7.7, 0.004], [14.43, 2.012, 11.699], [1.021, 9.324, 12.527], [10.111, 9.583, 3.298], [5.835, 3.276, 13.997], [6.487, 14.11, 5.797], [10.823, 6.968, 13.844], [7.151, 13.386, 12.868], [5.522, 11.902, 6.076], [9.737, 11.592, 4.741], [10.427, 10.63, 1.072]], "Sb": [[7.827, 10.695, 6.428], [6.897, 2.897, 7.265], [13.205, 5.671, 5.014], [13.724, 10.673, 11.578], [7.798, 9.261, 10.317], [1.501, 1.378, 0.363], [14.246, 14.115, 11.957], [4.601, 5.963, 7.023], [6.837, 6.838, 4.592], [8.878, 5.721, 10.274], [14.077, 8.044, 8.361], [1.169, 6.571, 9.947], [12.255, 8.394, 10.537], [11.227, 8.001, 5.244], [5.531, 0.282, 9.716], [14.757, 3.471, 13.931], [11.97, 12.376, 6.033], [14.074, 14.416, 0.066], [2.546, 9.073, 10.337], [10.31, 1.138, 13.132], [1.851, 5.344, 7.431], [8.898, 14.358, 0.281], [9.594, 7.879, 8.456], [7.516, 9.158, 3.029], [14.253, 10.348, 2.097], [2.102, 5.24, 13.007], [6.2, 5.038, 11.338], [4.792, 3.912, 9.081], [7.769, 0.181, 7.936], [13.54, 2.328, 8.217], [6.022, 4.187, 3.082], [1.146, 13.82, 5.611], [5.143, 13.686, 14.709], [8.167, 10.569, 14.275], [8.444, 13.847, 4.007], [11.217, 14.345, 9.368], [8.26, 11.832, 9.058], [4.26, 11.312, 3.816], [2.201, 13.342, 11.516], [0.365, 7.334, 14.212]], "Te": [[5.034, 7.546, 12.084], [6.798, 12.239, 2.284], [0.892, 7.096, 5.354], [0.219, 4.647, 2.231], [10.937, 13.41, 12.065], [11.979, 2.049, 2.103], [1.963, 11.022, 5.799], [1.146, 2.719, 9.654], [3.634, 3.945, 4.669], [13.301, 9.856, 5.486], [7.575, 1.241, 12.191], [13.853, 13.541, 3.636], [10.809, 0.681, 6.042], [11.847, 6.48, 1.548], [11.042, 13.113, 1.602], [7.554, 7.82, 0.503], [11.167, 11.465, 8.68], [0.524, 10.881, 9.216], [12.57, 9.674, 14.631], [3.234, 14.386, 3.757], [9.762, 4.632, 4.818], [12.641, 5.54, 7.804], [0.149, 2.275, 5.407], [9.295, 3.53, 8.633], [12.995, 6.265, 12.242], [4.559, 10.903, 14.162], [9.866, 9.754, 12.196], [9.48, 4.706, 13.099], [12.027, 2.548, 10.683], [3.932, 5.051, 0.453], [1.748, 8.72, 1.762], [3.949, 2.319, 12.263], [5.595, 12.434, 10.622], [5.3, 8.432, 8.313], [13.94, 14.249, 8.633], [8.574, 3.953, 0.929], [4.39, 8.248, 4.264], [3.325, 14.473, 7.872], [5.644, 1.591, 1.636], [1.138, 12.384, 0.81]]}}, "structure_relaxed_by_dft": {"cubic_cell_side_angstrom": 14.948, "positions_angstrom": {"Ge": [[8.31, 1.41, 2.092], [2.147, 11.526, 13.409], [7.423, 8.16, 7.057], [10.789, 4.254, 2.422], [3.149, 0.221, 13.423], [1.785, 2.631, 3.048], [3.75, 11.986, 7.973], [12.988, 1.156, 4.474], [4.708, 0.958, 5.644], [7.907, 2.639, 4.551], [2.4, 6.262, 3.242], [4.932, 7.76, 14.849], [14.683, 2.001, 11.781], [0.976, 9.443, 12.706], [10.038, 9.602, 3.453], [5.897, 3.291, 14.16], [6.614, 14.301, 5.811], [10.991, 7.052, 14.13], [7.177, 13.559, 12.857], [5.551, 12.142, 6.205], [9.714, 11.612, 4.929], [10.566, 10.663, 1.259]], "Sb": [[7.789, 10.799, 6.625], [7.167, 3.071, 7.348], [13.264, 5.829, 5.005], [13.753, 10.722, 11.739], [7.849, 9.504, 10.503], [1.543, 1.366, 0.304], [14.453, 14.229, 12.007], [4.512, 6.038, 7.17], [6.74, 6.801, 4.74], [9.016, 5.815, 10.446], [14.139, 8.091, 8.456], [1.108, 6.691, 10.024], [12.364, 8.375, 10.693], [11.361, 8.142, 5.317], [5.57, 0.324, 9.754], [0.059, 3.482, 14.036], [12.022, 12.454, 6.058], [14.268, 14.579, 14.915], [2.5, 9.183, 10.488], [10.354, 1.038, 13.207], [1.75, 5.348, 7.546], [8.957, 14.389, 0.228], [9.569, 8.046, 8.689], [7.432, 9.083, 3.117], [14.495, 10.58, 2.193], [2.207, 5.311, 13.19], [6.369, 5.027, 11.4], [4.947, 3.889, 9.143], [7.828, 0.318, 7.973], [13.712, 2.293, 8.2], [6.055, 4.19, 3.134], [1.189, 13.984, 5.6], [5.182, 13.972, 14.681], [8.348, 10.561, 14.584], [8.563, 13.901, 4.035], [11.378, 14.521, 9.398], [8.408, 12.029, 9.196], [4.342, 11.607, 3.875], [2.218, 13.513, 11.559], [0.455, 7.435, 14.465]], "Te": [[5.173, 7.508, 12.157], [6.794, 12.412, 2.366], [0.838, 7.166, 5.43], [0.384, 4.704, 2.177], [10.932, 13.509, 12.037], [12.142, 1.993, 2.142], [1.934, 11.225, 5.925], [1.194, 2.706, 9.665], [3.682, 4.031, 4.722], [13.428, 10.014, 5.413], [7.603, 1.249, 12.263], [13.996, 13.772, 3.659], [11.028, 0.851, 6.133], [11.999, 6.369, 1.623], [11.131, 13.208, 1.597], [7.751, 7.828, 0.564], [11.339, 11.588, 8.736], [0.513, 10.99, 9.448], [12.73, 9.65, 0.093], [3.371, 14.447, 3.71], [9.791, 4.61, 4.788], [12.782, 5.605, 7.807], [0.219, 2.331, 5.429], [9.488, 3.559, 8.909], [13.224, 6.407, 12.529], [4.551, 11.17, 14.335], [9.924, 9.665, 12.449], [9.656, 4.805, 13.237], [12.28, 2.506, 10.762], [4.045, 5.173, 0.465], [1.762, 8.865, 1.937], [3.998, 2.463, 12.358], [5.668, 12.573, 10.604], [5.232, 8.525, 8.479], [14.125, 14.393, 8.599], [8.722, 3.856, 0.851], [4.356, 8.303, 4.545], [3.379, 14.776, 7.827], [5.623, 1.648, 1.565], [1.17, 12.564, 0.728]]}}, "run_times": ["melt and quench on a learned NEP in LAMMPS, and an anneal on PET-MAD-S 1.6, 6 runs (98 to 102 atoms): 1,217 to 1,682 s each on 4 vCPUs (AMD EPYC).", "r²SCAN+rVV10 relaxation in VASP, 6 runs (98 to 102 atoms): 590 to 1,176 s each on 16 vCPUs (AMD EPYC, Intel Xeon).", "r²SCAN response to a field in VASP, 2 runs (98 to 102 atoms): 1,984 to 3,101 s each on 16 vCPUs (Intel Xeon).", "r²SCAN+rVV10 elastic constants in VASP, 6 runs (98 to 102 atoms): 835 to 2,023 s each on 16 vCPUs (AMD EPYC, Intel Xeon).", "HSE06 levels in VASP, 4 runs (98 to 102 atoms): 138 to 380 s each on 16 vCPUs (AMD EPYC).", "r²SCAN optical spectrum in VASP, 4 runs (98 to 102 atoms): 411 to 781 s each on 16 vCPUs (AMD EPYC, Intel Xeon).", "r²SCAN+rVV10 force constants in VASP (102 atoms): 785 s on 16 vCPUs (AMD EPYC).", "r²SCAN response to a field in VASP, with no result, 2 runs: 88 to 117 s each on 16 vCPUs (AMD EPYC)."]}